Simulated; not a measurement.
{"formula": "U2Ir2In", "space_group": "P4/mbm", "property": "magnetic ground state among collinear orders", "method": {"name": "r²SCAN", "program": "dft", "known_error": "On compounds of Ce, Yb and the actinides in our tests, it told rightly whether a magnet has a net moment or is an antiferromagnet in 29 of 41, and gave moments to 30 of 43 that have no magnetic order."}, "notes": ["The moments are spins alone, and a site's is that within a sphere whose radius is about 0.4 of its atom's shortest bond.", "The values with spin–orbit coupling rest on a further run, with no atom moved and the spins started along c. All the others leave it out.", "A partly filled 5f shell has several states in r²SCAN, and a calculation can end in one that is up to 0.1 eV per atom above the lowest, with another gap and another ranking of the magnetic orders. In our tests, r²SCAN's volumes for metals with moments on uranium ran from 4% too small to 7% too large.", "The moments on uranium are the spins alone, without the orbital moment, which opposes the spin and is usually as large or larger. The real moments on uranium, and their order, may be quite different, and in many such metals they vanish.", "DFT can miss strong correlation in the 5f bands of uranium, so the real states at the Fermi level may be quite different.", "r²SCAN can give a metal moments that are too large, or that the real one lacks, and can choose the wrong order."], "caution": "Some of these results are doubtful; see the notes after them.", "values": {"magnetic_order": "antiferromagnetic", "kind_of_order_is_decided_in_this_method": false, "net_moment_μB_per_formula_unit": 0.0, "site_moments_μB": {"U": [1.78, -1.78]}, "with_spin_orbit": {"sizes_of_spin_moments_μB": {"U": 1.53}}, "without_it_on_the_same_k_points": {"sizes_of_spin_moments_μB": {"U": 1.77}}, "list_of_orders": [{"order": "the ground state's order (spins opposed in all of the U–U pairs at 3.59 Å, half at 4.05 Å and none at 5.73 Å)", "energy_meV_per_magnetic_atom": -3.8}, {"order": "parallel spins", "energy_meV_per_magnetic_atom": 0}, {"order": "spins opposed in all of the U–U pairs at 3.59 Å, half at 4.05 Å and all at 5.73 Å", "energy_meV_per_magnetic_atom": 7.5}, {"order": "spins opposed in none of the U–U pairs at 3.59 Å, half at 4.05 Å and all at 5.73 Å", "energy_meV_per_magnetic_atom": 17.3}]}, "structure": {"cell": {"a": 7.664, "c": 3.604}, "sites": [["U", "4g", 0.1661, 0.6661, 0], ["Ir", "4h", 0.3619, 0.8619, 0.5], ["In", "2b", 0, 0, 0.5]], "relaxed_in": "r²SCAN", "starting_structure": "a calculated one from the Materials Project"}, "ground_state": {"method": "r²SCAN", "program": "dft", "energy_above_hull_meV_per_atom": 0}, "notes_on_the_results": {"notes": ["By their coarse meshes of k-points, the list's energies can be several meV off.", "The magnetic order is undecided, since the lowest states are too close to rank with confidence. One of them has a net moment of 3.8 μB per formula unit, and the values are for another. Spins are opposed in all of the U–U pairs at 3.60 Å and in half at 4.04 Å.", "This is the lowest state found from 13 collinear starts. The list's distances and energies, per U, are from rougher runs with fewer k-points, on the structure relaxed from parallel spins. With the two compared states relaxed and with the full k-points, this state lies 3.4 meV per U below parallel spins. The list leaves out further states, from +27 up.", "In its magnetic order, a distortion shifts atoms by up to 0.01 Å, which is averaged out in the structure that is given."]}}